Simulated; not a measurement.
{"formula": "Bi25GaO39", "space_group": "P1", "property": "point defect", "of": {"defect": "Bi vacancy", "site": ["Bi", "1a", 0.2458, 0.0747, 0.5759]}, "method": {"name": "HSE06 supercell at one k-point, with the atoms held where r²SCAN left them after a search in PBEsol, and corrected for its size", "program": "VASP 6.6.1, with our DFT code for the band gap and the permittivities, and pydefect 0.10.1 for the correction"}, "notes": ["Charges from +3 to −3 were calculated, in a supercell of 130 atoms whose images lie 10.2 Å apart. There, at one mean-value k-point, away from Γ, VASP relaxed 51 defect structures with PBEsol, and then, with r²SCAN, the best at each charge that the defect held. A relaxation stops, often at its first step in the second functional, once it is predicted to gain under 4 meV more in the first or 8 meV in the second, and that gain is counted. One that runs out of steps may have up to 50 meV left. The size correction (after Kumagai and Oba) uses a static permittivity of 38 to 48 by axis. Of three sites it is on the one that is lowest at a charge of −3, by 1.06 and 1.11 eV in PBEsol. Its other charges were started only there, and on another site its levels may differ. Of the 25 sites that Bi has, only three were calculated.", "But for a few atoms, the crystal's cell is nearly 2 copies of a smaller one. The smaller cell's bands and phonon branches are folded into this one's zone, so a gap may be direct, or a state or mode lie at Γ, only by that folding.", "Each charge's spin was chosen at a k-point that splits degenerate levels, and in PBEsol unless another came close there, so a higher one may be the true one. Only the nearest neighbours are listed, so longer bonds may be left out.", "The remaining notes are on the crystal's structure and ground state.", "With spin–orbit coupling a gap in r²SCAN is usually too narrow, so it needn't be nearer the real one than the gap without."], "caution": "Some of these results are doubtful; see the notes after them.", "values": {"host_band_gap_eV": 3.42, "stable_charges": [3, 2, 0, -3], "transition_levels": [{"charges": "+3/+2", "above_valence_band_eV": 0.13, "below_conduction_band_eV": 3.3}, {"charges": "+2/0", "above_valence_band_eV": 1.34, "below_conduction_band_eV": 2.08}, {"charges": "0/-3", "above_valence_band_eV": 1.4, "below_conduction_band_eV": 2.03}]}, "structure": {"cell": {"a": 8.879, "b": 8.917, "c": 14.404, "alpha": 90.49, "beta": 90.35, "gamma": 109.78}, "sites": [["Bi", "1a", 0, 0, 0], ["Bi", "1a", -0.0093, 0.3274, 0.5182], ["Bi", "1a", 0.0312, 0.6745, 0.6737], ["Bi", "1a", 0.094, 0.6238, 0.9245], ["Bi", "1a", 0.1637, 0.8296, 0.1884], ["Bi", "1a", 0.2048, 0.1954, 0.3286], ["Bi", "1a", 0.2458, 0.0747, 0.5759], ["Bi", "1a", 0.2575, 0.734, 0.435], ["Bi", "1a", 0.2844, 0.4213, 0.7579], ["Bi", "1a", 0.3459, 0.0473, 0.8391], ["Bi", "1a", 0.3502, 0.3806, 0.0089], ["Bi", "1a", 0.4443, 0.594, 0.237], ["Bi", "1a", 0.4908, 0.8289, 0.6709], ["Bi", "1a", 0.4948, 0.4823, 0.5016], ["Bi", "1a", 0.5032, 0.8379, 0.0175], ["Bi", "1a", 0.5411, 0.1866, 0.167], ["Bi", "1a", 0.593, 0.1214, 0.4161], ["Bi", "1a", 0.6543, 0.3284, 0.6891], ["Bi", "1a", 0.7102, 0.6765, 0.8521], ["Bi", "1a", 0.7547, 0.257, 0.9379], ["Bi", "1a", 0.7982, 0.9295, 0.247], ["Bi", "1a", 0.8206, 0.867, 0.5095], ["Bi", "1a", 0.8438, 0.5477, 0.3373], ["Bi", "1a", 0.9154, 0.0828, 0.7451], ["Bi", "1a", 0.9961, 0.3606, 0.1574], ["Ga", "1a", 0.7668, 0.6047, 0.0902], ["O", "1a", 0.0086, 0.1058, 0.2107], ["O", "1a", 0.0166, 0.6088, 0.4567], ["O", "1a", 0.09, 0.3192, 0.0326], ["O", "1a", 0.1558, 1.0021, 0.7067], ["O", "1a", 0.1846, 0.6669, 0.7815], ["O", "1a", 0.1971, 0.1494, 0.9042], ["O", "1a", 0.211, 0.6635, 0.2725], ["O", "1a", 0.2583, 0.7239, 0.5929], ["O", "1a", 0.2652, 0.8326, 0.9738], ["O", "1a", 0.274, 0.3154, 0.5927], ["O", "1a", 0.2945, 0.357, 0.2209], ["O", "1a", 0.3094, 0.035, 0.2794], ["O", "1a", 0.3195, 0.5284, 0.4202], ["O", "1a", 0.3334, 0.5278, 0.9015], ["O", "1a", 0.3853, 0.6059, 0.0924], ["O", "1a", 0.4484, 0.2858, 0.4044], ["O", "1a", 0.4572, 0.2952, 0.7886], ["O", "1a", 0.4773, 0.9274, 0.148], ["O", "1a", 0.4813, 0.0995, 0.604], ["O", "1a", 0.4893, 0.5909, 0.7082], ["O", "1a", 0.52, 0.1123, 0.9623], ["O", "1a", 0.5749, 0.8025, 0.537], ["O", "1a", 0.652, 0.5077, 0.1947], ["O", "1a", 0.6656, 0.5053, 0.9823], ["O", "1a", 0.6897, 0.6434, 0.404], ["O", "1a", 0.688, 0.1842, 0.2799], ["O", "1a", 0.7022, 0.1613, 0.7723], ["O", "1a", 0.7578, 0.3299, 0.4711], ["O", "1a", 0.7689, 0.2241, 0.0926], ["O", "1a", 0.7829, 0.819, 0.0941], ["O", "1a", 0.7695, 0.8501, 0.7222], ["O", "1a", 0.8127, 0.5292, 0.7844], ["O", "1a", 0.8247, 0.0418, 0.919], ["O", "1a", 0.8202, 0.0214, 0.4028], ["O", "1a", 0.8837, 0.0989, 0.5922], ["O", "1a", 0.9582, 0.7959, 0.2854], ["O", "1a", 0.9575, 0.7942, 0.9038], ["O", "1a", 0.9662, 0.4203, 0.6475], ["O", "1a", 0.972, 0.5912, 0.0987]], "relaxed_in": "r²SCAN", "starting_structure": "a calculated one from the Materials Project"}, "ground_state": {"method": "r²SCAN", "program": "our DFT code", "energy_above_hull_meV_per_atom": 3, "magnetic_order": "none"}, "notes_on_the_results": {"notes": ["VASP then ran HSE06 on eight of the defect's structures and on the perfect cell, with the atoms held. Those are the states that were stable in r²SCAN or might become so, and the hybrid hasn't tested any other charge. The valence-band top is the perfect cell's highest level, moved by r²SCAN's step from its k-point to the true top, and the gap of 3.4 eV is HSE06's by our DFT code. These values leave out spin–orbit coupling, which narrows the ground state's gap by 0.26 eV.", "As the Fermi level rises through the gap, the defect's charge goes from +3 to +2, then 0, then −3. (+3/+2) lies 0.13 eV above the valence-band top and 3.30 eV below the conduction-band bottom. (+2/0) lies 1.34 eV above the valence-band top and 2.08 eV below the conduction-band bottom. It takes more than one electron at once (negative U), and there the charge +1 lies 0.15 eV higher. (0/−3) lies 1.40 eV above the valence-band top and 2.03 eV below the conduction-band bottom. It takes more than one electron at once (negative U), and there the charge −1 lies 0.52 eV higher and −2 lies 0.62 eV higher.", "Counting from the valence-band top, the study from r²SCAN's energies, in the same gap, has (+3/+2) at 0.17 eV; (+2/−3) at 1.26 eV.", "At a charge of −3, its 3 nearest O (at first 2.07 Å away) move about 0.5 Å outwards. At a charge of 0, with one unpaired electron and 96% of the atoms' spin on two O, one O atom nearby moves 1.0 Å towards the site, and then has 1 O at 1.35 Å, while one other O atom moves 0.9 Å towards the site. At a charge of +2, with one unpaired electron and 96% of the atoms' spin on three O, one O atom nearby moves 2.0 Å, into the empty site, and then has 2 O at 1.35 to 1.38 Å. At a charge of +3, with two unpaired electrons and 96% of the atoms' spin on two O, one O atom nearby moves 1.5 Å towards the site, and then has 1 O at 1.23 Å, while 2 other O atoms move 1.1 Å.", "At a charge of +3, HSE06 leaves a force of 1.5 eV/Å, net of any in the perfect cell, on an atom, so that state might gain up to some tenths of an eV by relaxing.", "At a charge of −1 or above, the vacancy's holes can bond the anions around it in many ways. So further starting structures brought those anions together, or moved one towards the empty site. The most promising new structures, if any, were also relaxed in r²SCAN, and count where it finds them clearly lower. A still lower one isn't ruled out. That near the valence-band top, and at so high a charge, (+3/+2) may not lie in the gap at all, given the error of the correction for the cell's size.", "In the study in r²SCAN, the last hole at a charge of +3 is bound hardly more deeply, if at all, than one that traps itself in the perfect crystal, which gains 0.43 eV with its self-interaction avoided. So it may belong or pass to the host, and that charge may not be stable. In such a compound of Bi, HSE06's gap may be too wide as well as too narrow, and the levels' depths err with it.", "The remaining notes are on the crystal's structure and ground state.", "The ground state's band edges weren't searched for again with spin–orbit coupling, so its gap with that may be too wide.", "Without spin–orbit coupling, a wide gap in r²SCAN of an oxide of Bi is typically within about 10% of the measured edge of absorption."], "on_the_method": {"known_error": "This sort of defect wasn't checked systematically, but donors' levels deeper than 0.1 eV were 0.3 eV from measured ones on average, and anion vacancies' 0.5 eV."}}, "run_times": {"this_property": ["Our DFT code, r²SCAN single point (65 atoms, 12 k-points): 31 s on 16 vCPUs (AMD EPYC).", "Our DFT code, HSE06 single point with band energies (65 atoms, 6 k-points, bands at 1 k-point): 9.2 min on 32 vCPUs (AMD EPYC).", "Our DFT code, r²SCAN single point with band energies (65 atoms, 18 k-points, bands at 4 k-points): 32 s on 16 vCPUs (AMD EPYC).", "Our DFT code, r²SCAN DFPT Γ-point phonons, permittivity and Born charges with their ground state (65 atoms, 18 k-points, further k-points of its own for the field's response): 2.3 h on 16 vCPUs (AMD EPYC).", "pydefect, finite-size charge corrections, 69 runs: 2 to 9 s each on 4 vCPUs, summing to 3.5 min.", "Its runs, timed or not, include those on the perfect crystal, and the semilocal search for the defect's structures."]}}